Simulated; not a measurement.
{"formula": "BeGeP2", "space_group": "I-42d", "property": "vacancy", "of": {"defect": "Be vacancy", "charge": 0}, "method": {"name": "r²SCAN supercell, relaxed in a fixed cell", "program": "dft", "known_error": "In 25 pure metals the vacancy's energy was 0.3 eV from the measured one on average and up to 1.1 eV off, and five vacancies other than O's in compounds with a gap were 0.2 to 1.1 eV too low; no alloy or metallic compound was checked, and of magnetic compounds only two oxides, whose O vacancies were 0.3 and 0.9 eV too high."}, "notes": ["It is in a supercell of 64 atoms that repeats every 10.4 Å.", "In the compound the chemical potential of Be is at most its element's, and wherever it is lower, the vacancy costs less by as much.", "This functional tends to spread holes that may really be localised, with a distortion and a deep level, and no starting structure was made to localise a single one.", "Only the neutral defect was calculated, though in a crystal with a gap a charged one may cost less.", "The remaining notes are on the crystal's structure and ground state.", "The gap in r²SCAN is typically 20 to 30% too narrow, by our tests."], "caution": "Some of these results are doubtful; see the notes after them.", "values": {"formation_energy_with_its_atom_put_in_its_element_eV": 3.69, "the_same_with_no_atom_moved_eV": 3.81, "element_as": "hcp Be (space group P6_3/mmc)", "change_of_net_moment_muB": 0.0}, "structure": {"cell": {"a": 5.185, "c": 10.399}, "sites": [["Be", "4a", 0, 0, 0], ["Ge", "4b", 0, 0, 0.5], ["P", "8d", 0.2245, 0.25, 0.125]], "relaxed_in": "r²SCAN", "starting_structure": "a calculated one from the Materials Project"}, "ground_state": {"method": "r²SCAN", "program": "dft", "energy_above_hull_meV_per_atom": 0, "magnetic_order": "none"}, "notes_on_the_results": {"notes": ["The energy with no atom moved is rough, since it adds the gain by relaxing as found on the relaxation's coarser k-points.", "Relaxing moves the nearest atoms: 4 P by 0.07 Å inwards.", "The crystal's gap in r²SCAN is 1.14 eV, and the vacancy leaves 2.0 holes in the valence band or near it. Electrons or holes crowd the band of so small a cell, and an estimate of that, 0.03 eV, has been taken off the energy.", "The final run's finer k-points raised the vacancy's energy by 0.14 eV, which is included. A learned potential (PET-OMat) gave DFT its first guess, and found no other low minimum by pushing the atoms around this vacancy. Two further starting structures for DFT had a new bond between two of the vacancy's anions. Those gave no clearly lower form."]}, "run_times": {"this_property": ["The learned potential PET-OMat, relaxations of a supercell with a vacancy (63 atoms, 1 defect position): 25 s on 16 vCPUs (AMD EPYC).", "r²SCAN relaxation in a fixed cell, 4 runs (9 k-points): from 13 s (63 atoms, 4 steps) to 38 s (63 atoms, 8 steps) on 16 vCPUs (AMD EPYC), summing to 96 s.", "r²SCAN single point, 7 runs (63 atoms): from 15 s (16 k-points) to 66 s (9 k-points, spin-polarised) on 16 vCPUs (AMD EPYC), summing to 4.5 min.", "r²SCAN single point, 3 runs: from 5 s (8 atoms, 72 k-points) to 30 s (63 atoms, 9 k-points) on 4 vCPUs (AMD EPYC), summing to 41 s.", "Together these used 1.8 vCPU-hours.", "Its runs, timed or not, include those on the perfect crystal, but not any shared ones behind its element's energy."]}}